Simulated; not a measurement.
{"formula": "Ni3ZnN", "space_group": "Pm-3m", "property": "electric field gradients and quadrupole couplings", "method": {"name": "r²SCAN", "program": "our DFT code", "known_error": "In our tests on 74 crystals, 83 quadrupole couplings of various elements lay typically 10% from the measured ones, and within 25% four times in five, though small ones can be far off."}, "notes": ["The gradients are for atoms at rest. Vzz is the tensor's principal value of largest size. A coupling is the size of eQVzz/h, for the isotope's tabulated quadrupole moment Q (Stone, IAEA, INDC(NDS)-0833, 2021).", "The gradient at Ni is less sure than the known error says. In our repeats of gradients over 0.3 × 10²¹ V/m² that passed our other checks, our DFT code's and VASP's sizes differed by over a quarter at 17 of 48 sites of Ni and 12 of 44 of Ir, against 4% of all others."], "values": {"sites": {"Ni": {"Vzz_1e21_V_per_m2": 3.66, "asymmetry": 0.0, "Vzz_axis": "along ⟨100⟩ (towards a neighbouring N)", "isotope": "61Ni", "quadrupole_coupling_size_MHz": 14.3, "highest_NQR_line_MHz": 7.17}, "Zn": {"Vzz_1e21_V_per_m2": 0.0}, "N": {"Vzz_1e21_V_per_m2": 0.0}}}, "structure": {"cell": {"a": 3.725}, "sites": [["Ni", "3c", 0, 0.5, 0.5], ["Zn", "1a", 0, 0, 0], ["N", "1b", 0.5, 0.5, 0.5]], "relaxed_in": "r²SCAN", "starting_structure": "a calculated one from the Materials Project"}, "ground_state": {"method": "r²SCAN", "program": "our DFT code", "energy_above_hull_meV_per_atom": 0, "magnetic_order": "none"}, "notes_on_the_results": {"notes": ["Among the atoms of Ni, Vzz lies along 3 different directions.", "By Löwdin's projections, Ni's d orbitals hold 8.86 electrons, and dxy + dx²−y² − (dxz + dyz)/2 − dz² is +0.50, with z along the axis of Vzz. These counts move charge from anions to cations, so they compare only between sites with like neighbours, and to about 0.03 electron. A positive imbalance makes Vzz more positive, but uneven p orbitals, which aren't counted, often outweigh it."]}, "run_times": {"this_property": ["Our DFT code, r²SCAN single point with electric field gradients, 2 runs (5 atoms): 9 s (3,456 k-points) and 18 s (8,788 k-points) on 4 vCPUs (AMD EPYC).", "Our DFT code, r²SCAN single point (5 atoms, 13×13×13 k-mesh): 9 s on 4 vCPUs (AMD EPYC).", "Together these used 2.4 vCPU-minutes."]}}